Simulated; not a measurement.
{"stack_from_the_bottom_up": "W(110) | B2 RuSi(110)", "subject": "The electrical resistance and the adhesion of a clean, sharp join of two conductors, as at the floor of a via in a chip's wiring.", "series": ["Sharp joins with W(110) (what changes is the other conductor, and with it the match of the lattices)", "Sharp joins with B2 RuSi(110) (what changes is the other conductor, and with it the match of the lattices)"], "method": {"structure": "Plane-wave PAW r²SCAN in our DFT code, at 0 K, with a smooth cutoff centred on 450 eV and no spin–orbit coupling. The slab has 115 atoms and 75 Å², with vacuum beyond it and a dipole correction. Its crystals share one plane lattice, at which each bulk was relaxed along the normal. Each lead's outer planes keep that bulk's spacing, and the upper ones move as one block. The rest was relaxed with 10 k-points in the plane and 0.2 eV of Gaussian smearing, without spin.", "search": "The learned potentials PET-MAD-XS and PET-MAD proposed forms, in 360 relaxations and short anneals. Those varied each crystal's translation and twin, and the number of each lead's atoms at its face (by whole formula units), which come from or go to its bulk. 2 of 2 independent searches ended within 0.01 J/m² of PET-MAD's lowest. r²SCAN relaxed 4 forms, and the lowest that kept both leads' crystals whole is given. The faces, their terminations and orientation, and the repeat were chosen, and not searched. The interfaces were kept sharp, so mixing and reaction weren't tried.", "resistance": "Landauer transmission at zero bias between two semi-infinite perfect crystals, from plane-wave PAW DFT in our DFT code, in r²SCAN, PBEsol, LAK (the meta-GGA of Lebeda, Aschebrock and Kümmel) and PBEsol+SOC (with spin–orbit coupling), all on one structure. The junction's potential comes from a slab of 230 atoms, with about 15 Å or more of each crystal, k-points that span 38 Å or more, a Gaussian smearing of 0.1 eV and no search for lower electronic states. Each crystal's potential comes from a bulk run of its own. The plane waves fade out smoothly around 450 eV in r²SCAN, 360 eV in PBEsol, 570 eV in LAK and 360 eV in PBEsol+SOC. The conductance per area, G, is averaged over the electrons' energies at 300 K, with the atoms at rest, and is summed over 74 inequivalent k-points in r²SCAN, on a fixed mesh of 18×8. With G₁ and G₂ the perfect crystals' ballistic conductances, the specific resistance is 1/G − (1/G₁ + 1/G₂)/2, a formula that takes the arriving electrons' directions to be randomised. 1 fΩ m² is 10⁻¹⁵ Ω m².", "adhesion": "The work of adhesion parts two materials. A bare lead is left with a perfect, pure face, for which any atoms come from or go to its bulk. Each half keeps the stack's plane lattice, and was shaken and relaxed by r²SCAN, with no search for reconstructions. The energies are single points with 22 k-points and 0.15 eV of smearing, extrapolated to none, each with a search for lower electronic states, which tries other magnetic orders in r²SCAN only. PBEsol and RPBE use r²SCAN's structures, scaled evenly to their own mean volume of the two leads."}, "checks_and_errors": {"resistance": "This method missed its lab check. On sharp joins of 27 pairs of elemental metals, the main method differed from the resistances measured in cold, mostly sputtered multilayers by a factor of 1.8 on average, with 16 too high, and several off by over threefold. A magnet counted by a quarter of the sum of its two spins' resistances. Without the 4 pairs that mix most in those samples the mean factor was 1.6. Where two pairs' measurements differ by over 75%, it ordered them rightly 83% of the time. Through a layer of h-BN it was many orders of magnitude under the one measurement, whose transferred sheet may not have been in clean contact. We found no usable measurement for a conducting liner, a residue or a compound's join. As a second code, SIESTA with TBtrans repeated 88 of our smaller junctions in PBEsol, on the same structures and by the same formula. Of those, 53 had a liner or residue, and 81 were drawn at random. It gave no result on 2 more. It hadn't finished 2 more. Our DFT code's whole resistance differed from SIESTA's by a median 1.9%, and by at most 17%.", "adhesion": "Works of adhesion missed our lab check, on 12 similar pairs, nearly all with Cu. Clean cells at 0 K differed from the measurements, most of which were made hot, by 99% of their size on average (10 too high).", "our_tests_of_these_stacks": "In 12 stacks, longer leads with refined k-points moved the resistance by under 4%, but by 9% through graphene. In eight, denser k-points moved the work by under 1%. Relaxing 4 Å more of each lead moved the work by up to 3%, and the resistance by up to 4% in six joins and by 5, 9 and 21% through three crystalline films. In 12 joins drawn at random, a search of twice the effort from another seed found a form over 0.01 J/m² lower once, by 0.02 J/m². Another orientation can change both values far more. ", "limits": "A real join is often rough, mixed or contaminated. A small repeat has no widely spaced misfit dislocations, and fixes the crystals' orientation and strain."}, "layers_in_r²SCAN": {"lower W": {"crystal": "bcc", "surface_cells": 11, "principal_strains_in_the_plane_percent": [-2.0, -2.0], "strain_along_the_normal_percent": 1.6}, "upper RuSi": {"crystal": "CsCl type", "surface_cells": 6, "principal_strains_in_the_plane_percent": [2.1, 2.1], "strain_along_the_normal_percent": -1.9, "least_angle_between_its_closest_rows_and_those_of_the_crystal_below_deg": 9}, "atoms_added_to_the_lower_and_the_upper_lead's_perfect_face": [0, 0]}, "resistance": {"by_method": {"r²SCAN": {"specific_resistance_fOhm_m2": 4.5, "conductance_per_fOhm_m2": 0.1551, "perfect_crystal's_ballistic_conductance_per_fOhm_m2": {"lower W": 0.851, "upper RuSi": 0.368}, "percent_of_channels_reflected": {"lower W": 81.8, "upper RuSi": 57.8}, "percent_that_must_reflect_for_want_of_a_channel_at_the_same_wavevector_of_this_cell": {"lower W": 57.0, "upper RuSi": 0.0}, "change_in_the_resistance_on_every_other_k_point_percent": 0.2}, "PBEsol": {"specific_resistance_fOhm_m2": 4.01, "conductance_per_fOhm_m2": 0.1711, "perfect_crystal's_ballistic_conductance_per_fOhm_m2": {"lower W": 0.931, "upper RuSi": 0.386}, "percent_of_channels_reflected": {"lower W": 81.6, "upper RuSi": 55.7}, "percent_that_must_reflect_for_want_of_a_channel_at_the_same_wavevector_of_this_cell": {"lower W": 59.0, "upper RuSi": 0.0}, "change_in_the_resistance_on_every_other_k_point_percent": -0.8}, "LAK": {"specific_resistance_fOhm_m2": 4.87, "conductance_per_fOhm_m2": 0.1454, "perfect_crystal's_ballistic_conductance_per_fOhm_m2": {"lower W": 0.75, "upper RuSi": 0.373}, "percent_of_channels_reflected": {"lower W": 80.6, "upper RuSi": 61.1}, "percent_that_must_reflect_for_want_of_a_channel_at_the_same_wavevector_of_this_cell": {"lower W": 51.0, "upper RuSi": 1.0}, "change_in_the_resistance_on_every_other_k_point_percent": 1.4}, "PBEsol+SOC": {"specific_resistance_fOhm_m2": 4.26, "conductance_per_fOhm_m2": 0.1601, "perfect_crystal's_ballistic_conductance_per_fOhm_m2": {"lower W": 0.802, "upper RuSi": 0.367}, "percent_of_channels_reflected": {"lower W": 80.0, "upper RuSi": 56.3}, "percent_that_must_reflect_for_want_of_a_channel_at_the_same_wavevector_of_this_cell": {"lower W": 54.0, "upper RuSi": 0.0}, "change_in_the_resistance_on_every_other_k_point_percent": 1.9}}, "range_across_methods_as_percent_of_their_mean": 19.5, "what_it_adds_to_a_via_of_10_by_10_nm_in_r²SCAN_ohm": 45.0, "specific_resistance_if_the_join_scattered_every_electron_at_random_from_r²SCAN's_leads_fOhm_m2": 1.95}, "adhesion": {"lower W | upper RuSi": {"work_of_adhesion_J_m2": {"r²SCAN": 4.06, "PBEsol": 4.33, "RPBE": 3.48}, "work_functions_of_the_parted_faces_in_r²SCAN_eV": {"lower half": 4.98, "upper half": 4.95}}}, "with_copper_for_comparison": {"Cu(111) | W(110)": {"specific_resistance_fOhm_m2": {"r²SCAN": 3.02, "PBEsol": 2.52, "LAK": 4.1, "PBEsol+SOC": 2.96}, "work_of_adhesion_J_m2": {"r²SCAN": 3.84, "PBEsol": 4.06, "RPBE": 3.1}}, "Cu(111) | B2 RuSi(110)": {"specific_resistance_fOhm_m2": {"r²SCAN": 3.56, "PBEsol": 3.29, "LAK": 3.57}, "work_of_adhesion_J_m2": {"r²SCAN": 2.56, "PBEsol": 2.82, "RPBE": 1.94}}}, "bonds_and_charges_in_r²SCAN": {"lower W | upper RuSi": {"spacing_of_the_two_first_layers_A": 2.3, "their_ranges_of_heights_A": [0.07, 0.21], "pairs_of_the_two_materials": {"W-Si": {"shortest_A": 2.47, "within_3.07_A": {"per_nm2": 21.3, "mean_A": 2.77}}, "W-Ru": {"shortest_A": 2.57, "within_3.48_A": {"per_nm2": 26.7, "mean_A": 2.96}}}, "atoms_at_the_interface": {"lower W": {"W": {"atoms": 11, "mean_bader_charge_e": 0.13}}, "upper RuSi": {"Si": {"atoms": 6, "mean_bader_charge_e": 0.43}, "Ru": {"atoms": 6, "mean_bader_charge_e": -0.78}}}}, "the leads' deeper relaxed planes": {"lower W": {"W": {"atoms": 22, "mean_bader_charge_e": 0.02}}, "upper RuSi": {"Si": {"atoms": 12, "mean_bader_charge_e": 0.76}, "Ru": {"atoms": 12, "mean_bader_charge_e": -0.72}}}, "net_bader_charge_e_per_nm2": {"lower W": 2.2, "upper RuSi": -2.2}}, "structure": {"about": "The relaxed slab. Its first 22 atoms and its next 24 are perfect crystal, which the lower and the upper lead continue.", "cell_A": [[5.1509, 0.0, 0.0], [0.0, 14.569, 0.0], [0.0, 0.0, 33.0]], "atoms_A": [["W", 0.468, 2.649, 8.777], ["W", 0.937, 5.298, 8.777], ["W", 1.405, 7.947, 8.777], ["W", 1.873, 10.596, 8.777], ["W", 2.341, 13.244, 8.777], ["W", 2.81, 1.324, 8.777], ["W", 3.278, 3.973, 8.777], ["W", 3.746, 6.622, 8.777], ["W", 4.214, 9.271, 8.777], ["W", 4.683, 11.92, 8.777], ["W", 0.0, 0.0, 8.777], ["W", 1.873, 3.311, 6.5], ["W", 2.341, 5.96, 6.5], ["W", 2.81, 8.609, 6.5], ["W", 3.278, 11.258, 6.5], ["W", 3.746, 13.907, 6.5], ["W", 4.214, 1.987, 6.5], ["W", 4.683, 4.636, 6.5], ["W", 0.0, 7.284, 6.5], ["W", 0.468, 9.933, 6.5], ["W", 0.937, 12.582, 6.5], ["W", 1.405, 0.662, 6.5], ["Si", 1.873, 3.311, 23.956], ["Si", 0.156, 5.739, 23.956], ["Si", 3.59, 8.168, 23.956], ["Si", 1.873, 10.596, 23.956], ["Si", 0.156, 13.024, 23.956], ["Si", 3.59, 0.883, 23.956], ["Ru", 4.448, 3.311, 23.956], ["Ru", 2.732, 5.739, 23.956], ["Ru", 1.015, 8.168, 23.956], ["Ru", 4.448, 10.596, 23.956], ["Ru", 2.732, 13.024, 23.956], ["Ru", 1.015, 0.883, 23.956], ["Si", 3.59, 4.525, 25.977], ["Si", 1.873, 6.953, 25.977], ["Si", 0.156, 9.382, 25.977], ["Si", 3.59, 11.81, 25.977], ["Si", 1.873, 14.238, 25.977], ["Si", 0.156, 2.097, 25.977], ["Ru", 1.015, 4.525, 25.977], ["Ru", 4.448, 6.953, 25.977], ["Ru", 2.732, 9.382, 25.977], ["Ru", 1.015, 11.81, 25.977], ["Ru", 4.448, 14.238, 25.977], ["Ru", 2.732, 2.097, 25.977], ["W", 1.343, 0.693, 15.629], ["W", 1.874, 3.311, 15.596], ["W", 2.404, 5.93, 15.629], ["W", 2.883, 8.553, 15.61], ["W", 3.198, 11.219, 15.601], ["W", 3.639, 13.858, 15.564], ["W", 4.158, 1.971, 15.589], ["W", 4.74, 4.652, 15.588], ["W", 0.108, 7.334, 15.564], ["W", 0.55, 9.973, 15.601], ["W", 0.864, 12.639, 15.61], ["W", 2.793, 1.324, 13.317], ["W", 3.279, 3.974, 13.336], ["W", 3.785, 6.618, 13.313], ["W", 4.228, 9.268, 13.326], ["W", 4.67, 11.923, 13.326], ["W", 5.113, 0.005, 13.313], ["W", 0.467, 2.649, 13.335], ["W", 0.954, 5.298, 13.316], ["W", 1.445, 7.944, 13.314], ["W", 1.874, 10.596, 13.323], ["W", 2.302, 13.247, 13.314], ["W", 4.208, 1.991, 11.053], ["W", 4.689, 4.632, 11.053], ["W", 0.01, 7.285, 11.052], ["W", 0.472, 9.933, 11.056], ["W", 0.93, 12.582, 11.058], ["W", 1.395, 0.665, 11.054], ["W", 1.873, 3.311, 11.059], ["W", 2.352, 5.958, 11.054], ["W", 2.816, 8.61, 11.058], ["W", 3.274, 11.258, 11.056], ["W", 3.737, 13.907, 11.052], ["Si", 1.979, 14.135, 17.856], ["Si", 0.273, 2.205, 17.808], ["Si", 3.474, 4.415, 17.806], ["Si", 1.767, 7.056, 17.857], ["Si", 5.062, 9.218, 17.867], ["Si", 3.833, 11.973, 17.869], ["Ru", 4.608, 14.321, 17.917], ["Ru", 2.715, 2.067, 17.958], ["Ru", 1.031, 4.554, 17.958], ["Ru", 4.289, 6.87, 17.916], ["Ru", 2.628, 9.437, 18.012], ["Ru", 1.117, 11.754, 18.012], ["Si", 3.653, 0.891, 19.915], ["Si", 1.873, 3.311, 19.921], ["Si", 0.092, 5.731, 19.915], ["Si", 3.527, 8.144, 19.901], ["Si", 1.872, 10.595, 19.996], ["Si", 0.219, 13.047, 19.901], ["Ru", 1.065, 0.898, 19.979], ["Ru", 4.448, 3.311, 19.912], ["Ru", 2.68, 5.724, 19.979], ["Ru", 0.931, 8.134, 19.906], ["Ru", 4.448, 10.595, 19.941], ["Ru", 2.814, 13.057, 19.906], ["Si", 0.164, 2.101, 21.942], ["Si", 3.582, 4.522, 21.942], ["Si", 1.844, 6.936, 21.945], ["Si", 0.132, 9.371, 21.945], ["Si", 3.614, 11.82, 21.945], ["Si", 1.901, 14.255, 21.946], ["Ru", 2.755, 2.113, 21.963], ["Ru", 0.991, 4.51, 21.963], ["Ru", 4.433, 6.954, 21.956], ["Ru", 2.708, 9.365, 21.937], ["Ru", 1.037, 11.827, 21.937], ["Ru", 4.464, 14.237, 21.956]]}, "run_times": ["r²SCAN relaxation of a bulk crystal, in our DFT code (1 atoms): 5 s on 8 vCPUs (AMD EPYC).", "r²SCAN relaxation of a bulk crystal, in our DFT code (2 atoms): 12 s on 16 vCPUs (AMD EPYC).", "r²SCAN relaxation of the bulk crystals on their common plane lattice, in our DFT code (2 atoms): 38 s on 16 vCPUs (Intel Xeon 6975P-C).", "search for the stack's forms with the learned potentials PET-MAD-XS and PET-MAD, 2 runs (115 atoms): 488 to 673 s each on 16 vCPUs (AMD EPYC, Intel Xeon).", "r²SCAN relaxation of the stack, in our DFT code, 4 runs (115 atoms): 415 to 1,967 s each on 16 vCPUs (AMD EPYC, Intel Xeon).", "r²SCAN single point, in our DFT code (115 atoms): 1,187 s on 32 vCPUs (Intel Xeon).", "r²SCAN relaxation of one of the parted halves, in our DFT code, 2 runs (55 to 60 atoms): 80 to 101 s each on 16 vCPUs (AMD EPYC, Intel Xeon).", "r²SCAN single point, in our DFT code, 2 runs (55 to 60 atoms): 450 to 803 s each on 16 vCPUs (AMD EPYC, Intel Xeon).", "PBEsol relaxation of a bulk crystal, in our DFT code (1 atoms): 4 s on 8 vCPUs (AMD EPYC).", "PBEsol relaxation of a bulk crystal, in our DFT code (2 atoms): 16 s on 16 vCPUs (Intel Xeon).", "PBEsol single point, in our DFT code, 2 runs (55 to 60 atoms): 186 to 521 s each on 16 vCPUs (AMD EPYC, Intel Xeon).", "RPBE relaxation of a bulk crystal, in our DFT code (1 atoms): 5 s on 8 vCPUs (AMD EPYC).", "RPBE relaxation of a bulk crystal, in our DFT code (2 atoms): 17 s on 16 vCPUs (Intel Xeon).", "RPBE single point, in our DFT code, 2 runs (55 to 60 atoms): 170 to 554 s each on 16 vCPUs (AMD EPYC, Intel Xeon).", "PBEsol single point, in our DFT code (115 atoms): 956 s on 32 vCPUs (Intel Xeon).", "RPBE single point, in our DFT code (115 atoms): 493 s on 32 vCPUs (Intel Xeon).", "r²SCAN transmission in our DFT code (230 atoms): 1,911 s on 32 vCPUs (Intel Xeon).", "PBEsol transmission in our DFT code (230 atoms): 2,434 s on 32 vCPUs (Intel Xeon).", "LAK transmission in our DFT code (230 atoms): 4,915 s on 32 vCPUs (Intel Xeon).", "PBEsol+SOC transmission in our DFT code (230 atoms): 533 s on one H100."]}